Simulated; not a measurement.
{"formula": "Ba2SrTeO6", "space_group": "R-3", "property": "point defect", "of": {"defect": "Ba vacancy"}, "method": {"name": "r²SCAN supercell at one k-point, searched from several starting structures in PBEsol, corrected for its size, and set against HSE06's band edges", "program": "VASP 6.6.1, with our DFT code for the band edges and the permittivity, and pydefect 0.10.1 for the correction", "known_error": "This sort of defect wasn't checked systematically, but donors' levels deeper than 0.1 eV were 0.4 eV from measured ones on average, and anion vacancies' 0.6 eV, and localised holes were up to 0.8 eV too deep; formation energies were 0.5 eV off for Schottky and Frenkel pairs, nearly all in halides, and a like calculation of neutral oxygen vacancies was 0.8 eV off."}, "notes": ["Charges from +2 to −2 were calculated, in a supercell of 60 atoms whose images lie 10.4 Å apart. There, at one mean-value k-point, away from Γ, VASP relaxed 29 defect structures with PBEsol, and then, with r²SCAN, the best at each charge that the defect held. A relaxation stops, often at its first step in the second functional, once it is predicted to gain under 4 meV more in the first or 8 meV in the second, and that gain is counted. One that runs out of steps may have up to 50 meV left. The size correction (after Kumagai and Oba) uses a static permittivity of 15.0 to 19.5 by axis.", "The remaining notes are on the crystal's structure and ground state.", "The gap in r²SCAN is typically 20 to 30% too narrow, by our tests."], "caution": "Some of these results are doubtful; see the notes after them.", "values": {"host_band_gap_eV": 5.28, "stable_charges": [0, -1, -2], "further_charges_may_be_stable": true, "transition_levels": [{"charges": "0/-1", "above_valence_band_eV": null, "below_conduction_band_eV": null}, {"charges": "-1/-2", "above_valence_band_eV": 1.37, "below_conduction_band_eV": 3.91, "kind": "hole localised at the defect"}], "formation_energy_with_fermi_level_at_valence_band_top_eV": {"0": 4.02, "-1": 4.13, "-2": 5.5}, "formation_energy_with_fermi_level_in_mid_gap_eV": 0.22, "growth_for_these_energies": {"favours_the_defect": "most", "chemical_potentials_from_elements_at_0_K_eV": {"Ba": -5.82}, "in_equilibrium_with": ["O₂ gas at 1000 K and 1 bar", "solid SrTeO₄ from the Materials Project"]}, "opposite_growth": {"chemical_potentials_from_elements_at_0_K_eV": {"Ba": -3.09}, "in_equilibrium_with": ["solid BaO from the Materials Project", "solid SrO from the Materials Project", "solid Ba₂OTe from the Materials Project"], "adds_to_formation_energy_eV": 2.73}, "unpaired_electrons": {"0": 0, "-1": 1, "-2": 0}, "capture_of_a_carrier": {"charge_before": -1, "captures": "electron", "zero_phonon_line_eV": 3.91, "relaxation_energy_eV": 1.41, "mean_phonon_energy_meV": 52, "huang_rhys_factor": 27.3, "classical_barrier_to_nonradiative_capture_eV": 1.1, "emission_peak_if_radiative_eV": 2.5, "emission_width_at_300_K_eV": 0.73}}, "structure": {"cell": {"a": 6.113, "c": 14.745}, "sites": [["Ba", "6c", 0, 0, 0.2516], ["Sr", "3a", 0, 0, 0], ["Te", "3b", 0, 0, 0.5], ["O", "18f", 0.0399, 0.4721, 0.2422]], "relaxed_in": "r²SCAN", "starting_structure": "a calculated one from the Materials Project"}, "ground_state": {"method": "r²SCAN", "program": "our DFT code", "energy_above_hull_meV_per_atom": 0, "magnetic_order": "none"}, "notes_on_the_results": {"notes": ["Aligned by the mean electrostatic potential, HSE06's valence-band top lies 0.80 eV below r²SCAN's, and its conduction-band bottom 0.24 eV above r²SCAN's, whose gap is 4.24 eV with the supercell's settings. These values leave out spin–orbit coupling, which hardly changes the ground state's gap. Unless it is said below, a deep level stays put while those edges move, so its depth changes by that edge's shift.", "The level (0/−1) isn't settled, since if the localised hole comes out too deep, it comes out too near the valence band. The crossing (0/−2) doesn't depend on that, and lies 0.74 eV above the valence-band top. At the level (−1/−2) the hole is localised on a pair of O that were 2.68 Å apart. Its energy is taken from the orbital that it empties, in the distorted cell with that orbital filled, since r²SCAN would spread it out, and moves with the valence-band top from r²SCAN to HSE06.", "At a charge of −2, its 12 nearest O (at first 2.78 to 3.36 Å away) move about 0.15 Å outwards. At a charge of 0, one O atom nearby moves 1.1 Å, and then has 1 O at 1.53 Å, while one other O atom moves 0.6 Å. At a charge of −1 the defect has the localised hole. It is shared by two O, which close from 2.68 to 2.33 Å and hold 51% and 41% of its orbital.", "At a charge of −1 the defect can capture an electron from the conduction-band bottom, which frees 3.91 eV. The atoms then move, by 4.9 amu^½ Å in mass-weighted distance, and give 1.41 eV to phonons, so the emission peaks at 2.50 eV. Of that relaxation, 0.39 eV is the correction for the cell's size, mostly for the ions' polarisation beyond it. The motion and its forces are only those within the cell. By the forces that set off that motion, the phonons' mean energy is 52 meV, and so the Huang–Rhys factor is 27. That makes the band 0.64 eV wide at half its height in the cold, and 0.73 eV at 300 K. The two states' parabolas cross 1.1 eV up, which is the classical barrier to capture without light. Any error in HSE06's gap passes into these energies. Stiff modes rule the phonons' mean energy, so the Huang–Rhys factor is a lower bound. The electron is taken from its band's edge, though by this method it first traps itself in this crystal, by 0.79 eV, which would lower the zero-phonon line by as much. In our tests in GaN, this method's emission peaks were 0.15 to 0.9 eV too low.", "At a charge of +2 and 0 at least one starting structure didn't settle, or rearranged the whole cell, and is left out. At a charge of 0 or above, the vacancy's holes can bond the anions around it in many ways. So further starting structures brought those anions together, or moved one towards the empty site. The most promising new structures, if any, were also relaxed in r²SCAN, and count where it finds them clearly lower. A still lower one isn't ruled out.", "With the Fermi level at the valence-band top, Sr on Ba's site and a distant vacancy of Sr together cost 5.3 eV less, so there this vacancy may turn into such a pair. By this method a hole also traps itself in the perfect crystal, by 0.64 eV, so no more than the rest of its depth binds it to the defect.", "These numbers aren't settled, and are only for information. Counted from the valence-band top, the runs put the level (0/−1) at 0.12 eV.", "O₂ is taken as no richer than at 1000 K and 1 bar, and all else is at 0 K. With the Fermi level less than 2.53 eV below the conduction-band bottom its energy is below zero, so it would form until it had pushed the Fermi level back.", "Only the nearest neighbours are listed, so longer bonds may be left out. HSE06 often makes so wide a gap too narrow, by a few tenths of an eV or, in the widest, by over 2 eV, so levels may lie further from one edge or both than is given, and one just inside the true gap may be missed. The edges' error also passes into the formation energies of charged states, and of those with a shallow or localised carrier."]}, "run_times": {"this_property": ["Our DFT code, r²SCAN single point (10 atoms, 4×4×4 k-mesh): 6 s on 4 vCPUs (AMD EPYC).", "Our DFT code, HSE06 single point with band energies (10 atoms, 3×3×3 k-mesh, bands at 4 k-points): 30 s on 16 vCPUs (AMD EPYC).", "Our DFT code, r²SCAN single point with band energies (10 atoms, 5×5×5 k-mesh, bands at 4 k-points): 7 s on 4 vCPUs (AMD EPYC).", "Our DFT code, r²SCAN DFPT Γ-point phonons, permittivity and Born charges with their ground state (10 atoms, 4×4×4 k-mesh, further k-points of its own for the field's response): 24 s on 16 vCPUs (AMD EPYC).", "pydefect, finite-size charge corrections, 30 runs: 2 to 4 s each on 4 vCPUs, summing to 73 s.", "Its runs, timed or not, include those on the perfect crystal, and any on an element, but not those behind its hull of competing phases."]}}